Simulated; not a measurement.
{"material": "amorphous Ta₂O₅", "defect": "In in place of Ta", "method": "These results are calculated by density functional theory, in the hybrid HSE06 unless a key names another functional. The film is modelled by 6 periodic cells, with no surface, which were chosen from 8 for a low energy and a wide gap. First the learned potential PET-MAD-S 1.6 quenched them from the melt at about 70 K/ps, with springs to keep hot anions from pairing. r²SCAN then aged each by keeping whichever of over 100 local disturbances lowered it, and r²SCAN+rVV10 relaxed it to zero stress. Plain r²SCAN then relaxed its atoms once more. Each site is a random Ta atom of a cell. The film only relaxes about the defect, and isn't melted or annealed with it, so an impurity that was there during growth may be bonded otherwise. Our plane-wave PAW DFT code relaxed each charge at fixed volume and spin, first in r²SCAN (500 eV) from distorted starts and from the neighbouring charges' structures, and then in HSE06 (450 eV) from the best of those, at Γ. Spin–orbit coupling and zero-point motion are left out. Charged cells have Kumagai and Oba's correction, and vertical levels that of Gake et al., both in our own code, with the film's dielectric constants from perturbation theory in r²SCAN, at Γ in one to three of its cells.", "known_error": "In our tests, mostly on vacancies, H and main-group guests in oxides and nitrides, a site's thermodynamic level in HSE06 moved by 0.05 eV in VASP at the same structures (root mean square), by 0.2 in a cell four times as large, and by 0.2 with 60% more starts, which moved a mean of six sites by 0.1. Most hardly moved, and a few by 1 eV or more. Those starts moved HSE06's vertical levels by 0.4 eV, and formation energies in both HSE06 and r²SCAN by 0.2, apart from two sites in Si₃N₄. Where we compared them, HSE06's gaps of such cells lay from about 1.5 eV under measured ones (SiO₂ and AlN) to about 1 over (Nb₂O₅), so whether a level near an edge is in a real film's gap isn't settled.", "check_against_measurements": "In HSE06, eleven vertical levels in amorphous oxides were 0.9 eV from measured absorption, photoemission and detrapping energies (root mean square), which misses our bar of 0.6, though an absorption also has the attraction that these leave out. The error in a change was 1.2 eV, against 2.1 for predicting none. HSE06's thermodynamic levels in two silicate glasses failed against redox potentials in melts: under 80% of pairs were in order, and changes were worse than predicting none. A melt compensates each charge and these cells don't, and the errors follow the defect's charge, by about 1 eV for each unit.", "definitions": "A level is the Fermi level at which two relaxed charges are equal in energy, whatever barrier lies between them. A vertical level keeps the atoms of its first charge, and has no attraction between electron and hole. Each method's edges are its own highest filled and lowest empty levels of the same cell with nothing added. They can be tail states, and they and the film's own traps can lie on the miscoordinated atoms that a fast quench leaves. U is the level at which a charge gains an electron less that at which it loses one. It is given only at sites where every carrier is on or beside the defect, and the spin on the In changes in both steps with no bond between anions made or broken, so its mean needn't be the difference of the mean levels. A carrier counts as spread if under about half of it lies in a sphere of 15 atoms' volume. So small a cell can't hold a shallow, hydrogen-like state. A state with no unpaired electron is spin-restricted. Each method has its own state of each charge, which is the lowest that it found, except that one with a spread carrier has to be 0.7 eV lower to count, and one with a carrier trapped elsewhere 0.5 eV. Charges that weren't tried can be lower, as the film itself can trap further carriers. A bond is any contact within 0.45 Å of the covalent radii's sum that no third atom bridges at over 80°. Formation energies have the Fermi level at the method's own valence edge, and exchange atoms with tetragonal In and bcc Ta. They leave out what the glass itself gained, where undoing the defect shows a gain. If the In held all the change, its formal valence would be the charge plus 5. An atom's spin or share is that in its Voronoi cell.", "charges_tried": ["0", "−1", "−2", "−3", "−4"], "site": "4 of 6", "place_angstrom": [4.24, 5.78, 9.75], "bonds_of_the_Ta_that_was_there_in_r2scan": "O at 1.81, O at 1.81, O at 1.85, O at 1.93 Å", "the_host_cells_atoms_by_number_of_bonds_in_r2scan": {"O": {"2": 60, "3": 15}, "Ta": {"4": 1, "5": 14, "6": 14, "7": 1}}, "structure_before_relaxing_made_from_the_r2scan_host": {"lattice_angstrom": [[11.385, -0.149, 0.019], [-0.15, 11.592, -0.033], [0.018, -0.032, 11.585]], "positions_angstrom": {"O1": [10.08, 2.67, 7.03], "O2": [6.6, 0.81, 3.03], "O3": [1.36, 6.99, 7.25], "O4": [3.78, 0.42, 7.86], "O5": [0.48, 7.33, 9.8], "O6": [8.26, 4.22, 11.68], "O7": [0.49, 2.14, 9.58], "O8": [6.89, 9.37, 9.47], "O9": [7.6, 3.61, 7.08], "O10": [2.51, 10.36, 0.51], "O11": [4.69, 9.65, 7.81], "O12": [7.02, 8.35, 1.96], "O13": [11.04, 9.82, 5.12], "O14": [7.84, -1.3, 3.63], "O15": [6.18, 9.3, 5.57], "O16": [6.3, 3.47, 1.63], "O17": [4.39, 12.11, 4.33], "O18": [3.3, 6.65, 11.03], "O19": [7.62, 5.57, 5.23], "O20": [2.9, 8.93, 9.8], "O21": [3.16, 3.26, 3.51], "O22": [10.96, 4.2, 2.57], "O23": [5.86, 11.61, 6.14], "O24": [5.0, 9.76, 3.15], "O25": [5.49, 5.91, 6.39], "O26": [0.71, 3.21, 4.6], "O27": [2.99, 5.38, 8.45], "O28": [10.39, 6.23, 0.28], "O29": [1.05, 8.03, 0.74], "O30": [7.23, 1.32, 10.94], "O31": [9.91, 0.61, 10.91], "O32": [1.83, 5.92, 3.08], "O33": [3.13, 7.97, 2.15], "O34": [2.7, 1.44, 5.53], "O35": [10.83, 11.57, 8.2], "O36": [8.93, 3.02, 9.53], "O37": [5.44, 6.15, 1.56], "O38": [9.92, 4.56, 5.12], "O39": [10.57, 9.06, 7.38], "O40": [4.81, 8.71, 12.05], "O41": [4.74, -0.13, -0.85], "O42": [8.76, 2.34, 4.22], "O43": [1.4, 4.73, 10.34], "O44": [5.26, 4.44, 10.68], "O45": [5.44, 7.28, 4.06], "O46": [7.19, 8.03, 7.38], "O47": [10.53, 6.99, 5.65], "O48": [8.61, 5.39, 2.57], "O49": [8.7, 2.24, 1.59], "O50": [7.46, 10.57, 0.38], "O51": [10.63, 3.26, 0.09], "O52": [1.69, 3.47, 1.33], "O53": [5.51, 6.9, 9.08], "O54": [4.97, 2.94, 6.67], "O55": [10.93, 4.89, 8.23], "O56": [8.29, 5.77, 8.56], "O57": [1.56, 8.15, 4.63], "O58": [6.59, 11.63, 8.61], "O59": [1.82, 9.71, 7.11], "O60": [1.99, 11.42, 9.68], "O61": [3.05, 2.33, 10.8], "O62": [9.18, 7.98, 10.01], "O63": [1.12, 0.97, 0.16], "O64": [9.67, 8.7, 1.1], "O65": [7.14, 6.5, 11.04], "O66": [0.72, 9.73, 2.76], "O67": [3.63, 1.03, 1.75], "O68": [6.24, 3.42, 4.28], "O69": [1.26, 0.86, 3.19], "O70": [10.63, 0.6, 5.22], "O71": [8.32, 10.63, 6.8], "O72": [10.82, 6.96, 3.08], "O73": [11.19, 9.85, 10.6], "O74": [8.25, 7.74, 4.51], "O75": [9.77, 11.05, 2.4], "Ta76": [10.14, 10.75, 6.67], "Ta77": [4.39, 1.2, 6.33], "Ta78": [9.17, 4.08, 8.09], "Ta79": [6.02, 10.81, 4.24], "Ta80": [3.07, 0.58, 0.01], "Ta81": [1.41, 4.15, 3.03], "Ta82": [7.3, 2.46, 2.95], "Ta83": [11.18, 10.98, 3.55], "Ta84": [1.27, 3.03, 11.06], "Ta85": [6.26, 4.25, 5.96], "Ta86": [8.92, 2.14, 11.29], "Ta87": [6.42, 4.98, 0.48], "Ta88": [9.8, 4.78, 1.17], "Ta89": [3.02, 1.44, 3.56], "Ta90": [6.43, 11.18, 10.41], "Ta91": [1.08, 5.91, 8.8], "Ta92": [5.16, 7.96, 2.25], "Ta93": [10.33, 2.7, 5.2], "Ta94": [8.29, 9.75, 1.81], "Ta95": [1.19, 7.81, 2.8], "Ta96": [0.49, 8.29, 6.22], "Ta97": [10.72, 8.1, 11.14], "Ta98": [2.96, 10.22, 8.42], "Ta99": [6.54, 9.98, 7.49], "Ta100": [7.51, 7.32, 9.38], "Ta101": [2.94, 8.55, 11.71], "Ta102": [0.22, 0.26, 10.04], "Ta103": [6.63, 7.31, 5.51], "Ta104": [9.4, 6.22, 4.26], "In105": [4.24, 5.78, 9.75]}}, "gap_in_hse06_ev": 5.05, "gap_in_r2scan_ev": 3.94, "levels": [{"charges": "0/−1", "above_valence_edge_in_hse06_ev": 2.28, "below_conduction_edge_in_hse06_ev": 2.77, "above_valence_edge_in_r2scan_ev": 1.37, "notes_on_hse06": ["Here the spin changes on the atoms beside the In, and hardly on the In itself."]}, {"charges": "−1/−2", "above_valence_edge_in_hse06_ev": 1.56, "below_conduction_edge_in_hse06_ev": 3.49, "above_valence_edge_in_r2scan_ev": 0.86, "notes_on_hse06": ["Here the spin changes on the atoms beside the In, and hardly on the In itself."]}, {"charges": "−2/−3", "above_valence_edge_in_hse06_ev": 4.89, "below_conduction_edge_in_hse06_ev": 0.17, "above_valence_edge_in_r2scan_ev": 3.98}, {"charges": "−3/−4", "above_valence_edge_in_hse06_ev": 3.96, "below_conduction_edge_in_hse06_ev": 1.09, "above_valence_edge_in_r2scan_ev": 3.19}, {"charges": "0/−2", "above_valence_edge_in_hse06_ev": 1.92, "below_conduction_edge_in_hse06_ev": 3.13, "above_valence_edge_in_r2scan_ev": 1.12}, {"charges": "−2/−4", "above_valence_edge_in_hse06_ev": 4.42, "below_conduction_edge_in_hse06_ev": 0.63, "above_valence_edge_in_r2scan_ev": 3.59}], "vertical_levels": [{"from_charge": "−1", "to_charge": "−2", "above_valence_edge_in_hse06_ev": 3.52, "below_conduction_edge_in_hse06_ev": 1.53}, {"from_charge": "−3", "to_charge": "−2", "above_valence_edge_in_hse06_ev": 2.67, "below_conduction_edge_in_hse06_ev": 2.38}, {"from_charge": "−3", "to_charge": "−4", "above_valence_edge_in_hse06_ev": 5.15, "below_conduction_edge_in_hse06_ev": -0.09, "notes_on_hse06": ["Here it lies within the conduction band."]}, {"from_charge": "−4", "to_charge": "−3", "above_valence_edge_in_hse06_ev": 2.75, "below_conduction_edge_in_hse06_ev": 2.31}], "u_by_charge_in_hse06_ev": {"−3": -0.93}, "states_in_hse06": [{"charge": "0", "unpaired_electrons": 0, "carriers": "on or beside the defect", "lowest_of_the_charges_tried_at_fermi_levels": "below 1.92 eV", "formation_energy_in_r2scan_ev": 7.46, "bonds_of_the_added_In": "O at 2.00, O at 2.02, O at 2.11, O at 2.23, O at 2.39 Å", "new_bonds_between_anions": ["O18–O53 at 1.39 Å"], "other_minima": [{"uncorrected_energy_over_this_in_hse06_ev": 0.12, "unpaired_electrons": 0}, {"uncorrected_energy_over_this_in_hse06_ev": 1.08, "unpaired_electrons": 2}], "unpaired_electrons_tried_in_either_method": [0, 2], "starts": {"HSE06": 4, "r²SCAN": 17}, "largest_force_ev_per_angstrom": 0.044, "relaxed_positions_of_atoms_that_moved_over_0.15_angstrom": {"O5": [0.56, 7.22, 9.9], "O6": [8.17, 4.41, 11.63], "O27": [2.48, 4.49, 8.01], "O37": [5.41, 6.2, 1.41], "O43": [1.45, 4.61, 10.44], "O44": [5.35, 4.11, 10.58], "O46": [7.04, 8.0, 7.42], "O49": [8.66, 2.48, 1.55], "O52": [1.63, 3.33, 1.41], "O53": [3.24, 6.22, 9.64], "O56": [8.39, 5.83, 8.43], "O65": [6.75, 6.52, 10.6], "Ta84": [1.04, 2.97, 11.16], "Ta87": [6.29, 4.97, 0.29], "Ta91": [1.32, 5.78, 8.73], "Ta97": [10.88, 7.99, 11.14], "Ta100": [7.67, 7.38, 9.28], "In105": [3.61, 4.02, 9.61]}}, {"charge": "−1", "unpaired_electrons": 1, "carriers": "on or beside the defect", "formation_energy_in_r2scan_ev": 8.83, "correction_included_in_hse06_ev": 0.13, "bonds_of_the_added_In": "O at 1.98, O at 2.02, O at 2.02, O at 2.06 Å", "atoms_with_most_spin": [{"atom": "O53", "spin": 0.68, "from_the_added_atom_angstrom": 2.1, "bonds": "Ta at 1.98, In at 2.06 Å"}, {"atom": "O65", "spin": 0.34, "from_the_added_atom_angstrom": 3.2, "bonds": "Ta at 1.91, Ta at 2.08 Å"}], "other_minima": [{"uncorrected_energy_over_this_in_hse06_ev": 0.2, "unpaired_electrons": 1}], "unpaired_electrons_tried_in_either_method": [1], "starts": {"HSE06": 3, "r²SCAN": 11}, "largest_force_ev_per_angstrom": 0.018, "relaxed_positions_of_atoms_that_moved_over_0.15_angstrom": {"O3": [1.29, 7.09, 7.36], "O27": [2.8, 5.2, 8.3], "O44": [5.34, 4.23, 10.75], "O53": [5.72, 6.77, 9.11], "O55": [11.03, 4.79, 8.14], "O56": [8.48, 5.85, 8.44], "O65": [7.04, 6.47, 10.83], "Ta100": [7.61, 7.36, 9.23], "Ta101": [2.94, 8.34, 11.63], "In105": [4.19, 5.51, 9.68]}}, {"charge": "−2", "unpaired_electrons": 0, "lowest_of_the_charges_tried_at_fermi_levels": "above 1.92 eV and below 4.42 eV", "formation_energy_in_r2scan_ev": 9.69, "correction_included_in_hse06_ev": 0.37, "bonds_of_the_added_In": "O at 1.99, O at 1.99, O at 2.03, O at 2.04 Å", "unpaired_electrons_tried_in_either_method": [0], "starts": {"HSE06": 2, "r²SCAN": 10}, "largest_force_ev_per_angstrom": 0.03, "relaxed_positions_of_atoms_that_moved_over_0.15_angstrom": {"O18": [3.15, 6.6, 11.02], "O27": [2.76, 5.16, 8.35], "O43": [1.27, 4.7, 10.44], "O44": [5.38, 4.35, 10.76], "O49": [8.62, 2.06, 1.58], "O53": [5.68, 6.79, 8.98], "Ta101": [2.92, 8.33, 11.63], "In105": [4.22, 5.59, 9.62]}}, {"charge": "−3", "unpaired_electrons": 1, "carriers": "on or beside the defect", "formation_energy_in_r2scan_ev": 13.67, "correction_included_in_hse06_ev": 0.71, "bonds_of_the_added_In": "O at 2.02, O at 2.05, O at 2.13 Å", "atoms_with_most_spin": [{"atom": "In105", "spin": 0.44}, {"atom": "Ta85", "spin": 0.1, "from_the_added_atom_angstrom": 3.2, "bonds": "O at 1.82, O at 1.86, O at 1.91, O at 2.00, O at 2.05 Å"}], "unpaired_electrons_tried_in_either_method": [1], "starts": {"HSE06": 1, "r²SCAN": 13}, "largest_force_ev_per_angstrom": 0.029, "relaxed_positions_of_atoms_that_moved_over_0.15_angstrom": {"O1": [10.25, 2.81, 7.05], "O2": [6.42, 0.9, 3.19], "O3": [1.41, 7.07, 7.45], "O5": [0.38, 7.5, 9.8], "O9": [7.83, 3.69, 7.1], "O10": [2.52, 10.21, 0.36], "O11": [4.65, 9.71, 7.67], "O12": [6.95, 8.38, 1.81], "O14": [7.74, -1.25, 3.5], "O17": [4.18, 11.89, 4.35], "O18": [2.71, 6.69, 10.54], "O19": [7.73, 5.65, 5.32], "O20": [2.94, 9.03, 9.69], "O22": [11.06, 4.31, 2.53], "O24": [4.94, 9.72, 3.02], "O27": [2.84, 5.03, 8.37], "O30": [7.22, 1.35, 10.79], "O36": [9.05, 3.13, 9.59], "O40": [4.72, 8.4, 11.86], "O43": [1.22, 4.66, 10.57], "O49": [8.54, 1.97, 1.57], "O51": [10.58, 3.17, 0.25], "O52": [1.7, 3.31, 1.43], "O54": [5.1, 2.87, 6.6], "O55": [11.1, 4.99, 8.51], "O62": [9.06, 8.11, 10.09], "O67": [3.55, 0.89, 1.77], "O68": [6.44, 3.48, 4.41], "Ta78": [9.43, 4.23, 8.21], "Ta80": [3.01, 0.41, 0.02], "Ta85": [6.43, 4.27, 6.09], "Ta91": [1.44, 5.97, 9.14], "Ta101": [2.86, 8.28, 11.52], "In105": [4.82, 4.97, 8.78]}}, {"charge": "−4", "unpaired_electrons": 0, "carriers": "on or beside the defect", "lowest_of_the_charges_tried_at_fermi_levels": "above 4.42 eV", "formation_energy_in_r2scan_ev": 16.86, "correction_included_in_hse06_ev": 1.25, "bonds_of_the_added_In": "O at 2.11, O at 2.16, O at 2.19, Ta at 2.90 Å", "unpaired_electrons_tried_in_either_method": [0, 2], "starts": {"HSE06": 1, "r²SCAN": 28}, "largest_force_ev_per_angstrom": 0.024, "relaxed_positions_of_atoms_that_moved_over_0.15_angstrom": {"O1": [10.31, 2.81, 7.07], "O2": [6.44, 0.96, 3.27], "O3": [1.45, 7.08, 7.45], "O5": [0.39, 7.51, 9.8], "O9": [7.92, 3.67, 7.06], "O10": [2.5, 10.23, 0.36], "O11": [4.65, 9.72, 7.66], "O12": [6.97, 8.39, 1.76], "O14": [7.75, -1.24, 3.47], "O16": [6.34, 3.53, 1.76], "O17": [4.16, 11.84, 4.31], "O18": [2.71, 6.71, 10.57], "O19": [7.81, 5.72, 5.44], "O20": [2.94, 9.05, 9.69], "O22": [11.09, 4.33, 2.53], "O24": [4.98, 9.75, 2.96], "O25": [5.54, 6.01, 6.16], "O27": [2.88, 5.03, 8.43], "O30": [7.22, 1.34, 10.79], "O36": [9.06, 3.14, 9.6], "O37": [5.3, 6.09, 1.53], "O40": [4.72, 8.44, 11.83], "O43": [1.21, 4.68, 10.6], "O44": [5.31, 4.31, 10.76], "O45": [5.56, 7.32, 3.9], "O49": [8.53, 2.02, 1.59], "O51": [10.59, 3.17, 0.27], "O52": [1.73, 3.32, 1.43], "O53": [5.64, 6.76, 9.02], "O54": [5.12, 2.77, 6.37], "O55": [11.13, 5.0, 8.5], "O62": [9.06, 8.11, 10.08], "O67": [3.56, 0.9, 1.76], "O68": [6.5, 3.58, 4.42], "O74": [8.31, 7.78, 4.36], "Ta78": [9.45, 4.24, 8.22], "Ta80": [3.01, 0.43, 0.01], "Ta85": [6.44, 4.31, 6.18], "Ta91": [1.49, 5.96, 9.14], "Ta92": [5.13, 7.91, 2.1], "Ta100": [7.34, 7.26, 9.35], "Ta101": [2.86, 8.31, 11.52], "In105": [4.96, 4.75, 8.64]}}]}